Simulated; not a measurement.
{"formula": "TiFeNi2", "space_group": "P4/mmm", "property": "orbital make-up of the electronic states", "method": {"name": "r²SCAN, with Löwdin's projections of the states", "program": "our DFT code", "known_error": "In our tests on 61 crystals, our DFT code and VASP agreed within 0.05 eV on a centre and 1 point on a share nine times in ten, but another choice of orbitals often changes a share by 10 to 60% of itself, and typically moves a centre by 0.1 eV, or by 0.3 for an early metal's d and 0.7 for a metal's p."}, "notes": ["Our DFT code projects the states on free atoms' orbitals, made orthogonal by Löwdin's method, and our own script averages over energy, so counts and shares are approximate.", "A shell's centre is the mean energy of the middle 80% of its filled states, over all its element's atoms, and its marks are the means around their 10% and 90% points. Its count includes its share of the bonds, so a formally empty shell has one too.", "Energies are from the Fermi level, and states are counted down to −12 eV, or −17 for Ti 3d. A shell may have gaps between its marks, so its centre is a mean and needn't be a level. Weight in a distant band can pull a mark far out, and the centre too.", "Densities of states are of both spins, and are converged to about 5%, except beside narrow peaks and in dips. Those at the Fermi level are averaged over about 0.1 eV, so beside a steep edge they take in its tail.", "The rest of the states lies in shells that aren't named, such as most elements' outer s, or in no orbital, as between the atoms. Most metals' empty p shells aren't projected on, so their neighbours' counts and shares take in part of that weight.", "The remaining notes are on the crystal's structure and ground state.", "r²SCAN puts the magnetic metals Cr, Fe and Co too low in energy beside many of their compounds, so one that has been made can seem unstable, most of all where that element is among its competing phases.", "r²SCAN can give a metal moments that are too large, or that the real one lacks, and can choose the wrong order."], "structure": {"cell": {"a": 3.587, "c": 3.657}, "sites": [["Ti", "1a", 0, 0, 0], ["Fe", "1c", 0.5, 0.5, 0], ["Ni", "2e", 0, 0.5, 0.5]], "relaxed_in": "r²SCAN", "starting_structure": "a calculated one from the Alexandria database"}, "values": {"filled_shells": {"Ti 3d": {"electrons_per_atom": 3.0, "centre_eV": -2.72, "lower_mark_eV": -4.8, "upper_mark_eV": -0.7}, "Fe 3d": {"electrons_per_atom": 6.8, "centre_eV": -2.8, "lower_mark_eV": -4.5, "upper_mark_eV": -0.9}, "Ni 3d": {"electrons_per_atom": 8.8, "centre_eV": -2.53, "lower_mark_eV": -4.1, "upper_mark_eV": -1.3}}, "states_at_the_fermi_level_per_eV_per_atom": 0.39, "mean_states_per_eV_per_atom_in_ranges_from_the_fermi_level": {"−1.5 to 0 eV": 0.93, "−0.3 to 0 eV": 0.31, "0 to 0.3 eV": 0.53, "0 to 1.5 eV": 1.04}, "shares_at_the_fermi_level_percent": {"Ni 3d": 44, "Fe 3d": 28, "Ti 3d": 20, "the rest": 7}, "states_at_the_fermi_level_per_eV_per_atom_of_its_element": {"Ti 3d": 0.31, "Fe 3d": 0.44, "Ni 3d": 0.34}}, "ground_state": {"method": "r²SCAN", "program": "our DFT code", "energy_above_hull_meV_per_atom": 68, "magnetic_order": "ferrimagnetic"}, "notes_on_the_results": {"notes": ["Within 1.5 eV of the Fermi level the density of states, per eV and atom and averaged over about 0.1 eV, is highest (1.80) at −1.20 eV. Within 1.5 eV of the Fermi level it is lowest (0.30) at −0.15 eV."]}, "run_times": {"this_property": ["Our DFT code, r²SCAN single point with density of states (4 atoms, 10×10×10 k-mesh, 18×18×18 k-mesh for the density of states, spin-polarised): 2.0 min on 4 vCPUs (Intel Xeon)."]}}